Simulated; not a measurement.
{"formula": "NiInHfTe3", "space_group": "P2_1/m", "property": "orbital make-up of the electronic states", "method": {"name": "r²SCAN+rVV10, with Löwdin's projections of the states", "program": "our DFT code", "known_error": "In our tests on 61 crystals, our DFT code and VASP agreed within 0.05 eV on a centre and 1 point on a share nine times in ten, but another choice of orbitals often changes a share by 10 to 60% of itself, and typically moves a centre by 0.1 eV, or by 0.3 for an early metal's d and 0.7 for a metal's p."}, "notes": ["Our DFT code projects the states on free atoms' orbitals, made orthogonal by Löwdin's method, and our own script averages over energy, so counts and shares are approximate.", "A shell's centre is the mean energy of the middle 80% of its filled states, over all its element's atoms, and its marks are the means around their 10% and 90% points. Its count includes its share of the bonds, so a formally empty shell has one too.", "Energies are from the Fermi level, and states are counted down to −12 eV, or −17 for In 5s, In 5p, Hf 5d, Te 5s and Te 5p. A shell may have gaps between its marks, so its centre is a mean and needn't be a level. Weight in a distant band can pull a mark far out, and the centre too.", "Densities of states are of both spins, and are converged to about 5%, except beside narrow peaks and in dips. Those at the Fermi level are averaged over about 0.1 eV, so beside a steep edge they take in its tail.", "The rest of the states lies in shells that aren't named, such as most elements' outer s, or in no orbital, as between the atoms. Most metals' empty p shells aren't projected on, so their neighbours' counts and shares take in part of that weight.", "These states are calculated without spin–orbit coupling, which would split Hf 5d, In 5p and Te 5p."], "values": {"filled_shells": {"Ni 3d": {"electrons_per_atom": 8.9, "centre_eV": -1.59, "lower_mark_eV": -3.3, "upper_mark_eV": -0.5}, "In 5s": {"electrons_per_atom": 1.8, "centre_eV": -3.94, "lower_mark_eV": -6.7, "upper_mark_eV": -1.0}, "In 5p": {"electrons_per_atom": 1.2, "centre_eV": null, "lower_mark_eV": null, "upper_mark_eV": -1.2}, "Hf 5d": {"electrons_per_atom": 3.0, "centre_eV": null, "lower_mark_eV": null, "upper_mark_eV": -0.6}, "Te 5s": {"electrons_per_atom": 1.7, "centre_eV": -11.64, "lower_mark_eV": -12.5, "upper_mark_eV": -8.4}, "Te 5p": {"electrons_per_atom": 4.4, "centre_eV": -3.29, "lower_mark_eV": -5.5, "upper_mark_eV": -1.1}}, "states_at_the_fermi_level_per_eV_per_atom": 0.43, "mean_states_per_eV_per_atom_in_ranges_from_the_fermi_level": {"−1.5 to 0 eV": 0.89, "−0.3 to 0 eV": 0.5, "0 to 0.3 eV": 0.34, "0 to 1.5 eV": 0.31}, "shares_at_the_fermi_level_percent": {"Ni 3d": 36, "Te 5p": 35, "Hf 5d": 16, "In 5s": 5, "In 5p": 2, "Te 5s": 1, "the rest": 4}, "states_at_the_fermi_level_per_eV_per_atom_of_its_element": {"Ni 3d": 0.94, "In 5s": 0.13, "In 5p": 0.052, "Hf 5d": 0.43, "Te 5s": 0.009, "Te 5p": 0.31}}, "structure": {"cell": {"a": 9.038, "b": 3.922, "c": 9.816, "beta": 111.5}, "sites": [["Ni", "2e", 0.0901, 0.25, 0.1054], ["In", "2e", 0.232, 0.25, 0.7503], ["Hf", "2e", 0.7047, 0.25, 0.6765], ["Te", "2e", 0.0873, 0.25, 0.3644], ["Te", "2e", 0.5447, 0.25, 0.3522], ["Te", "2e", 0.788, 0.25, 0.9805]], "relaxed_in": "r²SCAN+rVV10", "starting_structure": "a calculated one from the Alexandria database"}, "ground_state": {"method": "r²SCAN+rVV10", "program": "our DFT code", "energy_above_hull_meV_per_atom": 143, "magnetic_order": "none"}, "notes_on_the_results": {"notes": ["Part of In 5p lies far down, among the s bands, which pull its lower mark down to −11.9 eV, and can pull its centre too, which comes out at −5.21 eV, so neither is given as a value.", "Part of Hf 5d lies far down, among the s bands, which pull its lower mark down to −8.5 eV, and can pull its centre too, which comes out at −2.87 eV, so neither is given as a value.", "Within 1.5 eV of the Fermi level the density of states, per eV and atom and averaged over about 0.1 eV, is highest (1.44) at −1.25 eV. It stays above half of that from −2.63 to −0.78 eV, which reaches beyond those 1.5 eV. Within 1.5 eV of the Fermi level it is lowest (0.14) at +0.45 eV."]}, "run_times": {"this_property": ["Our DFT code, r²SCAN+rVV10 single point with density of states (12 atoms, 180 k-points, 1,088-point k-mesh for the density of states): 2.4 min on 16 vCPUs (Intel Xeon)."]}}